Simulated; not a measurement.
{"series": "the reactions of one O vacancy (at O210, a vacancy of O) in a stack of amorphous HfO₂ on amorphous InGa₃Zn₂O₈, by the reagent", "what_changes": "the reagent", "about": "These values are gathered from the members' own records, and the series may have further members that aren't given here. A pair of members is compared in the methods that have both. The methods disagree on it if two put it in opposite orders, each by more than any stated margin, and it's otherwise too close to tell if one is within that margin. Signs are counted likewise. A percentage is null where the mean size is within the margin. Agreement between methods doesn't show that they're right.", "quantities": [{"quantity": "the barrier from the start, in eV", "methods_and_checks": [{"for": ["H that leaves", "a proton that strips its H"], "about": "Plane-wave PAW DFT, with waves that fade out about a cutoff of 510 eV and end at 561, the one k-point (¼, ¼, ¼) and 0.01 eV of Gaussian smearing. A learned potential proposed each route, and r²SCAN and HSE06 each relaxed its ends and its elastic band, unless a member's note says otherwise. The other hybrids are single points on HSE06's path, and the other functionals on r²SCAN's. Each member has its own lowest route, so the partner atoms can differ, as well as what the series changes. A route has a start and an end. Each is this route's own local minimum, with the reactants or the products side by side, and their lowest form can lie well under it. Against 10 measured activation energies of H₂'s reaction with dangling bonds and of the H's loss, with zero-point terms, HSE06 was 0.35 eV off on average (16% of their size). That missed our marks, but beat predicting no change between like cases. The others' mean misses were: HISS 0.36 eV (17%), r²SCAN 0.39 eV (18%). At the Si and Ge of a channel, its barriers counted from H₂ in the gas were on average 0.33 eV too low (21%), and its energies to free an H atom 0.48 eV too high (18%). Some of the measured barriers count from H₂ dissolved in the oxide, which could move that first error by 0.1 eV (6%) either way. Those are all in Si, SiGe, SiC or SiO₂, and no other material's, passivant's or step's energy was checked."}, {"for": ["H₂"], "about": "Plane-wave PAW DFT, with waves that fade out about a cutoff of 510 eV and end at 561, the one k-point (¼, ¼, ¼) and 0.01 eV of Gaussian smearing. A learned potential proposed each route, and r²SCAN and HSE06 each relaxed its ends and its elastic band, unless a member's note says otherwise. The other hybrids are single points on HSE06's path, and the other functionals on r²SCAN's. Each member has its own lowest route, so the partner atoms can differ, as well as what the series changes. A route has a start and an end. Each is this route's own local minimum, with the reactants or the products side by side, and their lowest form can lie well under it. A site alone was relaxed once from the clean stack's structure, with no search for lower forms. Against 10 measured activation energies of H₂'s reaction with dangling bonds and of the H's loss, with zero-point terms, HSE06 was 0.35 eV off on average (16% of their size). That missed our marks, but beat predicting no change between like cases. The others' mean misses were: HISS 0.36 eV (17%), r²SCAN 0.39 eV (18%). At the Si and Ge of a channel, its barriers counted from H₂ in the gas were on average 0.33 eV too low (21%), and its energies to free an H atom 0.48 eV too high (18%). Some of the measured barriers count from H₂ dissolved in the oxide, which could move that first error by 0.1 eV (6%) either way. Those are all in Si, SiGe, SiC or SiO₂, and no other material's, passivant's or step's energy was checked."}], "members": [{"member": "H that leaves", "note": "The step is H in the O vacancy → the vacancy + H on a nearby anion, in a cell of charge +1. In r²SCAN another route's end, with the products placed otherwise, lies 0.14 eV under this one's, so the barrier from there is that much higher. The two paths differ in whether O136–Hf147 changes, so some of the functionals' spread may come from that.", "HSE06": 2.48, "HISS": 2.69, "r²SCAN": 2.5}, {"member": "H₂", "note": "The step is the O vacancy + H₂ → 2 H on its cations. In HSE06 and r²SCAN the start's H₂ is stretched, so it is bound to the site and not free. In HSE06 the program warned that an end may lie above its minimum, which would make the barrier from it too low. In HSE06 the path from the start has to climb at least 0.30 eV out of a well past the top, which is more than its barrier. So no rate is given that way. In HSE06 the path passes a well of at least 0.30 eV, so it is more than one step, and only one of its tops was climbed. In HSE06 the path dips at least 0.30 eV under its end on that side of the top, so the barrier from that dip is higher. In r²SCAN another route's start, with the reactants placed otherwise, lies 1.06 eV under this one's, so the barrier from there is that much higher.", "HSE06": 0.1, "HISS": 0.15, "r²SCAN": 0.05, "r²SCAN+rVV10": 0.05, "RPBE": 0.05}, {"member": "a proton that strips its H", "note": "The step is H in the O vacancy + H on a nearby anion → the vacancy + H₂, in a cell of charge +2. In HSE06 and r²SCAN the end's H₂ is stretched, so it is bound to the site and not free. In HSE06 the end lies under 0.03 eV below the top, and so is hardly a minimum. In r²SCAN another route's start, with the reactants placed otherwise, lies 0.10 eV under this one's, so the barrier from there is that much higher. The two paths differ in whether O97–Hf178 changes, so some of the functionals' spread may come from that.", "HSE06": 0.61, "HISS": 0.74, "r²SCAN": 0.47}], "agreement": {"margin": 0.05, "all methods": {"on_each_member's_sign": {"agree": 2, "disagree": 0, "too_close_to_tell": 1}, "on_each_pair's_order": {"agree": 3, "disagree": 0}}, "HISS against HSE06": {"on_each_member's_sign": {"agree": 3, "disagree": 0}, "on_each_pair's_order": {"agree": 3, "disagree": 0}, "mean_difference": 0.13, "mean_absolute_difference_as_percent_of_the_mean_size": 12.2, "mean_absolute_difference_in_changes_between_members_as_percent_of_their_mean_size": 6.7}, "r²SCAN against HSE06": {"on_each_member's_sign": {"agree": 2, "disagree": 0, "too_close_to_tell": 1}, "on_each_pair's_order": {"agree": 3, "disagree": 0}, "mean_difference": -0.0567, "mean_absolute_difference_as_percent_of_the_mean_size": 6.6, "mean_absolute_difference_in_changes_between_members_as_percent_of_their_mean_size": 6.7}}}, {"quantity": "the reverse barrier, in eV", "methods_and_checks": [{"for": ["H that leaves", "a proton that strips its H"], "about": "Plane-wave PAW DFT, with waves that fade out about a cutoff of 510 eV and end at 561, the one k-point (¼, ¼, ¼) and 0.01 eV of Gaussian smearing. A learned potential proposed each route, and r²SCAN and HSE06 each relaxed its ends and its elastic band, unless a member's note says otherwise. The other hybrids are single points on HSE06's path, and the other functionals on r²SCAN's. Each member has its own lowest route, so the partner atoms can differ, as well as what the series changes. A route has a start and an end. Each is this route's own local minimum, with the reactants or the products side by side, and their lowest form can lie well under it. Against 10 measured activation energies of H₂'s reaction with dangling bonds and of the H's loss, with zero-point terms, HSE06 was 0.35 eV off on average (16% of their size). That missed our marks, but beat predicting no change between like cases. The others' mean misses were: HISS 0.36 eV (17%), r²SCAN 0.39 eV (18%). At the Si and Ge of a channel, its barriers counted from H₂ in the gas were on average 0.33 eV too low (21%), and its energies to free an H atom 0.48 eV too high (18%). Some of the measured barriers count from H₂ dissolved in the oxide, which could move that first error by 0.1 eV (6%) either way. Those are all in Si, SiGe, SiC or SiO₂, and no other material's, passivant's or step's energy was checked."}, {"for": ["H₂"], "about": "Plane-wave PAW DFT, with waves that fade out about a cutoff of 510 eV and end at 561, the one k-point (¼, ¼, ¼) and 0.01 eV of Gaussian smearing. A learned potential proposed each route, and r²SCAN and HSE06 each relaxed its ends and its elastic band, unless a member's note says otherwise. The other hybrids are single points on HSE06's path, and the other functionals on r²SCAN's. Each member has its own lowest route, so the partner atoms can differ, as well as what the series changes. A route has a start and an end. Each is this route's own local minimum, with the reactants or the products side by side, and their lowest form can lie well under it. A site alone was relaxed once from the clean stack's structure, with no search for lower forms. Against 10 measured activation energies of H₂'s reaction with dangling bonds and of the H's loss, with zero-point terms, HSE06 was 0.35 eV off on average (16% of their size). That missed our marks, but beat predicting no change between like cases. The others' mean misses were: HISS 0.36 eV (17%), r²SCAN 0.39 eV (18%). At the Si and Ge of a channel, its barriers counted from H₂ in the gas were on average 0.33 eV too low (21%), and its energies to free an H atom 0.48 eV too high (18%). Some of the measured barriers count from H₂ dissolved in the oxide, which could move that first error by 0.1 eV (6%) either way. Those are all in Si, SiGe, SiC or SiO₂, and no other material's, passivant's or step's energy was checked."}], "members": [{"member": "H that leaves", "note": "The step is H in the O vacancy → the vacancy + H on a nearby anion, in a cell of charge +1. In r²SCAN another route's end, with the products placed otherwise, lies 0.14 eV under this one's, so the barrier from there is that much higher. The two paths differ in whether O136–Hf147 changes, so some of the functionals' spread may come from that.", "HSE06": 0.63, "HISS": 0.75, "r²SCAN": 0.53}, {"member": "H₂", "note": "The step is the O vacancy + H₂ → 2 H on its cations. In HSE06 and r²SCAN the start's H₂ is stretched, so it is bound to the site and not free. In HSE06 the program warned that an end may lie above its minimum, which would make the barrier from it too low. In HSE06 the path from the start has to climb at least 0.30 eV out of a well past the top, which is more than its barrier. So no rate is given that way. In HSE06 the path passes a well of at least 0.30 eV, so it is more than one step, and only one of its tops was climbed. In HSE06 the path dips at least 0.30 eV under its end on that side of the top, so the barrier from that dip is higher. In r²SCAN another route's start, with the reactants placed otherwise, lies 1.06 eV under this one's, so the barrier from there is that much higher.", "HSE06": 1.59, "HISS": 1.79, "r²SCAN": 1.55, "r²SCAN+rVV10": 1.55, "RPBE": 1.32}, {"member": "a proton that strips its H", "note": "The step is H in the O vacancy + H on a nearby anion → the vacancy + H₂, in a cell of charge +2. In HSE06 and r²SCAN the end's H₂ is stretched, so it is bound to the site and not free. In HSE06 the end lies under 0.03 eV below the top, and so is hardly a minimum. In r²SCAN another route's start, with the reactants placed otherwise, lies 0.10 eV under this one's, so the barrier from there is that much higher. The two paths differ in whether O97–Hf178 changes, so some of the functionals' spread may come from that.", "HSE06": 0.03, "HISS": 0.04, "r²SCAN": 0.04}], "agreement": {"margin": 0.05, "all methods": {"on_each_member's_sign": {"agree": 2, "disagree": 0, "too_close_to_tell": 1}, "on_each_pair's_order": {"agree": 3, "disagree": 0}}, "HISS against HSE06": {"on_each_member's_sign": {"agree": 2, "disagree": 0, "too_close_to_tell": 1}, "on_each_pair's_order": {"agree": 3, "disagree": 0}, "mean_difference": 0.11, "mean_absolute_difference_as_percent_of_the_mean_size": 14.7, "mean_absolute_difference_in_changes_between_members_as_percent_of_their_mean_size": 12.2}, "r²SCAN against HSE06": {"on_each_member's_sign": {"agree": 2, "disagree": 0, "too_close_to_tell": 1}, "on_each_pair's_order": {"agree": 3, "disagree": 0}, "mean_difference": -0.0433, "mean_absolute_difference_as_percent_of_the_mean_size": 6.7, "mean_absolute_difference_in_changes_between_members_as_percent_of_their_mean_size": 7.1}}}, {"quantity": "the reaction energy, in eV", "methods_and_checks": [{"for": ["H that leaves", "a proton that strips its H"], "about": "Plane-wave PAW DFT, with waves that fade out about a cutoff of 510 eV and end at 561, the one k-point (¼, ¼, ¼) and 0.01 eV of Gaussian smearing. A learned potential proposed each route, and r²SCAN and HSE06 each relaxed its ends and its elastic band, unless a member's note says otherwise. The other hybrids are single points on HSE06's path, and the other functionals on r²SCAN's. Each member has its own lowest route, so the partner atoms can differ, as well as what the series changes. A route has a start and an end. Each is this route's own local minimum, with the reactants or the products side by side, and their lowest form can lie well under it. Against 10 measured activation energies of H₂'s reaction with dangling bonds and of the H's loss, with zero-point terms, HSE06 was 0.35 eV off on average (16% of their size). That missed our marks, but beat predicting no change between like cases. The others' mean misses were: HISS 0.36 eV (17%), r²SCAN 0.39 eV (18%). At the Si and Ge of a channel, its barriers counted from H₂ in the gas were on average 0.33 eV too low (21%), and its energies to free an H atom 0.48 eV too high (18%). Some of the measured barriers count from H₂ dissolved in the oxide, which could move that first error by 0.1 eV (6%) either way. Those are all in Si, SiGe, SiC or SiO₂, and no other material's, passivant's or step's energy was checked."}, {"for": ["H₂"], "about": "Plane-wave PAW DFT, with waves that fade out about a cutoff of 510 eV and end at 561, the one k-point (¼, ¼, ¼) and 0.01 eV of Gaussian smearing. A learned potential proposed each route, and r²SCAN and HSE06 each relaxed its ends and its elastic band, unless a member's note says otherwise. The other hybrids are single points on HSE06's path, and the other functionals on r²SCAN's. Each member has its own lowest route, so the partner atoms can differ, as well as what the series changes. A route has a start and an end. Each is this route's own local minimum, with the reactants or the products side by side, and their lowest form can lie well under it. A site alone was relaxed once from the clean stack's structure, with no search for lower forms. Against 10 measured activation energies of H₂'s reaction with dangling bonds and of the H's loss, with zero-point terms, HSE06 was 0.35 eV off on average (16% of their size). That missed our marks, but beat predicting no change between like cases. The others' mean misses were: HISS 0.36 eV (17%), r²SCAN 0.39 eV (18%). At the Si and Ge of a channel, its barriers counted from H₂ in the gas were on average 0.33 eV too low (21%), and its energies to free an H atom 0.48 eV too high (18%). Some of the measured barriers count from H₂ dissolved in the oxide, which could move that first error by 0.1 eV (6%) either way. Those are all in Si, SiGe, SiC or SiO₂, and no other material's, passivant's or step's energy was checked."}], "members": [{"member": "H that leaves", "note": "The step is H in the O vacancy → the vacancy + H on a nearby anion, in a cell of charge +1. In r²SCAN another route's end, with the products placed otherwise, lies 0.14 eV under this one's, so the barrier from there is that much higher. The two paths differ in whether O136–Hf147 changes, so some of the functionals' spread may come from that.", "HSE06": 1.85, "HISS": 1.94, "r²SCAN": 1.97}, {"member": "H₂", "note": "The step is the O vacancy + H₂ → 2 H on its cations. In HSE06 and r²SCAN the start's H₂ is stretched, so it is bound to the site and not free. In HSE06 the program warned that an end may lie above its minimum, which would make the barrier from it too low. In HSE06 the path from the start has to climb at least 0.30 eV out of a well past the top, which is more than its barrier. So no rate is given that way. In HSE06 the path passes a well of at least 0.30 eV, so it is more than one step, and only one of its tops was climbed. In HSE06 the path dips at least 0.30 eV under its end on that side of the top, so the barrier from that dip is higher. In r²SCAN another route's start, with the reactants placed otherwise, lies 1.06 eV under this one's, so the barrier from there is that much higher.", "HSE06": -1.49, "HISS": -1.64, "r²SCAN": -1.5, "r²SCAN+rVV10": -1.5, "RPBE": -1.27}, {"member": "a proton that strips its H", "note": "The step is H in the O vacancy + H on a nearby anion → the vacancy + H₂, in a cell of charge +2. In HSE06 and r²SCAN the end's H₂ is stretched, so it is bound to the site and not free. In HSE06 the end lies under 0.03 eV below the top, and so is hardly a minimum. In r²SCAN another route's start, with the reactants placed otherwise, lies 0.10 eV under this one's, so the barrier from there is that much higher. The two paths differ in whether O97–Hf178 changes, so some of the functionals' spread may come from that.", "HSE06": 0.58, "HISS": 0.7, "r²SCAN": 0.43}], "agreement": {"margin": 0.05, "all methods": {"on_each_member's_sign": {"agree": 3, "disagree": 0}, "on_each_pair's_order": {"agree": 3, "disagree": 0}}, "HISS against HSE06": {"on_each_member's_sign": {"agree": 3, "disagree": 0}, "on_each_pair's_order": {"agree": 3, "disagree": 0}, "mean_difference": 0.02, "mean_absolute_difference_as_percent_of_the_mean_size": 9.2, "mean_absolute_difference_in_changes_between_members_as_percent_of_their_mean_size": 8.1}, "r²SCAN against HSE06": {"on_each_member's_sign": {"agree": 3, "disagree": 0}, "on_each_pair's_order": {"agree": 3, "disagree": 0}, "mean_difference": -0.0133, "mean_absolute_difference_as_percent_of_the_mean_size": 7.1, "mean_absolute_difference_in_changes_between_members_as_percent_of_their_mean_size": 8.1}}}]}